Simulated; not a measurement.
{"formula": "KAlSiO4", "space_group": "P31c", "property": "lattice thermal conductivity", "of": {"temperature_K": 600}, "method": {"name": "the phonons' Boltzmann equation by relaxation times, with three-phonon and isotope scattering, and wave-like tunnelling between branches, on forces from r²SCAN", "program": "The DFT code and phono3py 4.13, with our own scripts for the force constants", "known_error": "In our tests near 300 K, some in PBEsol, crystals that were too anharmonic for this method or had imaginary modes came out at 0.3 to 4 times the measured value."}, "notes": ["An element's sites are numbered in the order in which the structure lists them.", "Wavevectors q are in the reciprocal axes of the conventional cell.", "The remaining notes are on the crystal's structure and ground state.", "The gap in r²SCAN is typically 20 to 30% too narrow, by our tests."], "caution": "Some of these results are doubtful; see the notes after them.", "values": {"conductivity_W_per_m_K": null}, "structure": {"cell": {"a": 5.147, "c": 8.774}, "sites": [["K", "2a", 0, 0, 0], ["Al", "2b", "1/3", "2/3", 0.1929], ["Si", "2b", "1/3", "2/3", 0.8107], ["O", "2b", "1/3", "2/3", 0.9951], ["O", "6c", 0.0149, 0.3909, 0.7526]], "relaxed_in": "r²SCAN", "starting_structure": "a measured one from the Crystallography Open Database"}, "ground_state": {"method": "r²SCAN", "program": "dft", "energy_above_hull_meV_per_atom": 0, "magnetic_order": "none"}, "notes_on_the_results": {"notes": ["The conductivity isn't settled, since the fitted force constants give imaginary phonons, among them one of 5i cm⁻¹ at q = (1/12, 1/12, 0) (in the Brillouin zone of P31c), with 78% of its kinetic energy on O (44% on O1 and 34% on O2), which may be the fit's error or a real instability.", "With the imaginary modes simply left out, phono3py gives 1.5 W/(m K) at 600 K, as a mean over directions, with principal values from 1.2 to 2.1. That is by relaxation times and tunnelling, and without four-phonon scattering. It may be far off, and counts as no value. In our test in DFT, five real crystals with modes of up to 110i cm⁻¹ came out at 0.3 to 1.9 times their measured conductivities.", "In its harmonic spectrum, by frozen waves, a mode at Γ or on the zone's boundary is too soft, beside the calculation's noise, to be sure of its frequency or that it's real."]}, "run_times": {"this_property": ["Drawing of randomly displaced supercells: 2 s on 4 vCPUs (Intel Xeon).", "r²SCAN single point, 84 runs: from 6 s (70 atoms, 4 k-points) to 12 s (70 atoms, 6 k-points) on 16 vCPUs (AMD EPYC), summing to 12 min.", "r²SCAN single point, 20 runs: from 12 s (42 atoms, 6 k-points) to 21 s (42 atoms, 2×2×2 k-mesh) on 4 vCPUs (AMD EPYC), summing to 5.0 min.", "r²SCAN DFPT permittivity and Born charges with their ground state (14 atoms, 48 k-points, further k-points of its own for the field's response): 12 s on 16 vCPUs (AMD EPYC).", "phono3py, harmonic phonons, after a fit of force constants to given forces (14 atoms, 605 q-points): 56 s on 16 vCPUs (AMD EPYC).", "phono3py, phonon Boltzmann transport by relaxation times with three-phonon scattering, after a fit of force constants to given forces (14 atoms, 605 q-points): 2.2 min on 16 vCPUs (AMD EPYC).", "Together these used 4.3 vCPU-hours."]}}